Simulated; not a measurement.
{"formula": "YPdSi", "space_group": "Imm2", "property": "relaxed structure and formation energy", "method": {"name": "r²SCAN", "program": "dft", "known_error": "On alloys and other crystals with few anions or none in our tests, it missed measured formation enthalpies by 0.05 eV per atom and volumes by 1.5% on average. Its competing phases and elements may have used any of our builds. Put on one zero, their energies agreed within 0.13 meV per atom in nine of ten, but about one magnetic run in fifty ended in another state."}, "notes": ["A learned potential took the relaxation's first steps, and DFT finished it. No distortion of lower symmetry was looked for, except any that an order of spins or orbitals brings, so the crystal may be unstable against one.", "The hull is built from a list of measured and predicted phases of these elements, in the same method. Most of those were relaxed by a learned potential and then loosely by DFT, which in a few left the potential's cell as it was.", "In our tests the cohesive energies of 22 transition metals missed by 0.4 eV per atom on average, and a compound carries its elements' errors in proportion.", "The states at the Fermi level are averaged over about 0.1 eV.", "A label such as Y1 counts that element's sites, in the structure's order.", "The formation energy is relative to hcp Y (ferromagnetic in r²SCAN, unlike the real metal; the moments lower that metal by about 40 meV per Y atom), fcc Pd (ferromagnetic in r²SCAN, unlike the real metal; the moments lower that metal by about 10 meV per Pd atom) and diamond Si."], "values": {"formation_energy_eV_per_atom": -1.046, "energy_above_hull_meV_per_atom": 6, "cohesive_energy_eV_per_atom": 5.34, "band_gap_eV": 0.0, "states_at_fermi_level_per_eV_per_atom": 0.35, "unenhanced_sommerfeld_coefficient_mJ_per_K2_per_mol_of_atoms": 0.82, "density_g_per_cm3": 6.59, "volume_Å3_per_atom": 18.76, "magnetic_order": "none", "dimensions_of_bonding": 3, "is_polar": true, "nearest_neighbours_Å": {"Pd–Si": 2.5, "Y–Pd": 2.91, "Y–Si": 2.95}, "neighbours": {"Y1": "6 Pd (4 at 3.08 and 2 at 3.09 Å), 6 Si (4 at 3.08 and 2 at 3.13 Å) and 4 Y (2 at 3.58 and 2 at 3.73 Å)", "Y2": "6 Si (4 at 2.95 and 2 at 2.97 Å), 6 Pd (2 at 3.18 and 4 at 3.21 Å) and 4 Y (2 at 3.56 and 2 at 3.73 Å)", "Y3 and Y4": "6 Pd at 2.91 to 3.18 Å, 6 Si at 2.98 to 3.21 Å and 2 Y at 3.55 to 3.58 Å", "Pd1 and Pd2": "4 Si at 2.50 to 2.85 Å and 6 Y at 2.96 to 3.21 Å", "Pd3": "3 Si (2 at 2.50 and 1 at 2.53 Å), 6 Y at 2.91 to 3.18 Å and 1 Pd at 3.01 Å", "Si1": "3 Pd (2 at 2.50 and 1 at 2.61 Å), 1 Si at 2.59 Å and 6 Y at 2.95 to 3.20 Å", "Si2": "4 Pd (2 at 2.50, 1 at 2.56 and 1 at 2.71 Å) and 6 Y at 2.98 to 3.17 Å", "Si3": "4 Pd (2 at 2.52, 1 at 2.53 and 1 at 2.85 Å) and 6 Y at 2.97 to 3.21 Å"}, "lowest_mixture_of_other_formulas": [{"formula": "Y5Pd4Si6", "space_group": "Immm", "share_of_atoms": 0.769, "formation_energy_eV_per_atom": -1.019, "structure_is_by_analogy": true}, {"formula": "Y3Pd5Si", "space_group": "Imma", "share_of_atoms": 0.231, "formation_energy_eV_per_atom": -0.979, "structure_is_by_analogy": true}], "energy_above_that_mixture_meV_per_atom": -36}, "structure": {"cell": {"a": 4.308, "b": 21.02, "c": 7.458}, "sites": [["Y", "2a", 0, 0, 0], ["Y", "2b", 0, 0.5, 0.0913], ["Y", "4d", 0, 0.1676, 0.0833], ["Y", "4d", 0, 0.3338, 0.9995], ["Pd", "4d", 0, 0.1048, 0.7105], ["Pd", "4d", 0, 0.2681, 0.3711], ["Pd", "4d", 0, 0.4285, 0.7148], ["Si", "4d", 0, 0.0615, 0.3829], ["Si", "4d", 0, 0.2336, 0.7005], ["Si", "4d", 0, 0.4036, 0.383]], "relaxed_in": "r²SCAN", "before_relaxation": {"source": "a calculated one from the Alexandria database", "space_group": "Imm2", "cell": {"a": 4.32, "b": 21.034, "c": 7.511}, "sites": [["Y", "2a", 0, 0, 0], ["Y", "2b", 0, 0.5, 0.093], ["Y", "4d", 0, 0.1673, 0.0866], ["Y", "4d", 0, 0.3334, 0.9986], ["Pd", "4d", 0, 0.1052, 0.7113], ["Pd", "4d", 0, 0.2691, 0.3722], ["Pd", "4d", 0, 0.4289, 0.7154], ["Si", "4d", 0, 0.0617, 0.3852], ["Si", "4d", 0, 0.2336, 0.7004], ["Si", "4d", 0, 0.4032, 0.3847]]}}, "notes_on_the_results": {"notes": ["The crystal lies 6 meV per atom above another structure of this formula, one from the Materials Project in space group Pmmn. That structure has a formation energy of −1.052 eV per atom and 18.7 Å³ per atom, and is listed with 24 atoms in its primitive cell. On its own mesh of k-points, that structure's gap is zero in r²SCAN. The Materials Project or the COD lists a sample in that space group.", "The relaxed crystal is itself among the listed phases, one built by analogy with a form of YPdGe.", "No lower state came from starting with parallel spins."]}, "run_times": {"relaxation_and_ground_state": ["The learned potential PET-MAD, first guess at the structure, which DFT may not use (18 atoms): 11 s on 4 vCPUs (AMD EPYC).", "r²SCAN single point, 2 runs (18 atoms): 39 s (135 k-points, light settings) and 46 s (36 k-points, spin-polarised) on 4 vCPUs (Intel Xeon).", "r²SCAN single point, 3 runs (18 atoms): from 17 s (288 k-points) to 32 s (135 k-points, spin-polarised, light settings) on 16 vCPUs (Intel Xeon), summing to 69 s.", "r²SCAN relaxation (18 atoms, 135 k-points, 5 steps): 28 s on 16 vCPUs (Intel Xeon).", "r²SCAN single point with band energies (18 atoms, 200 k-points, bands at 142 k-points): 66 s on 16 vCPUs (Intel Xeon).", "Together these used 50 vCPU-minutes."]}}